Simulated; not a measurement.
{"material": "Zr(0001) on Ta₂C(01−11) (anti-CdI₂ structure)", "family": "metal films on conducting carbides and nitrides", "design": {"metal": "Zr(0001)", "substrate": "Ta2C(01-11)"}, "interface": "Zr(0001) on Ta₂C(01−11) (anti-CdI₂ structure)", "metal_structure": "hcp", "model": "A clean film on a clean face, at 0 K. It is strained to a common cell with at least six of its atoms to a layer, and never to a smaller one or a multiple of that, even where the two lattices match, so it usually meets the face at many different sites. The work of adhesion is the work to part them, or twice the metal's surface energy if that is less. The contact angle follows from it by the Young–Dupré equation.", "method": "r²SCAN+rVV10 with PAW at 450 eV, in the DFT code. The learned potential PET-MAD searched for the face's reconstruction and the film's placing, and DFT relaxed the lowest that it found, with the ceramic's lower half held and the film's outer layers rigid. There is no dipole correction. Each material's crystal and surface energy, and an insulator's band edges, were calculated once beforehand, and aren't among this design's timed runs.", "check_against_measurements": {"summary": "The work of adhesion was compared with published wetting, mostly read at second hand (Samsonov 1980, Xiao 1996, Nicholas 1998, Frage 2002, and others). Nearly all is of liquid drops, whose works were divided by 0.78, the median ratio of the liquids' measured tensions to the calculated surface energies. Only six pairs on these crystals were scored, too few for a verdict. Changes between Ag, Cu, Co and Ni on TiN were 0.89 J/m² off, against 1.68 for predicting none. The one change of substrate was 2.7 J/m² off, against a single doubtful angle for Co on ZrN, so the least change is supported only for a change of metal. On TiN and TiC, Ag, Cu, Co and Sn came out 0.5 to 1.2 J/m² too high. Pairs that reacted in the laboratory or were disputed were left out, though some are allowed here, such as Co on TiC. The angle was not scored, and the height is unchecked. Those six are all on the rock salt structure. Two that were found later, Cu on Mo₂C and Ag on Ti₂SnC, were missed by 0.1 and 0.2 J/m². The second was calculated to wet fully, so its value is just twice silver's surface energy. The other structures are unchecked, as are films of Sb, Bi and compounds.", "properties": {"work of adhesion": {"bar": "missed, with an error in a change of 1.30 J/m² where at most 0.45 was allowed, on 4 independent changes where 8 were needed", "least_change_taken_as_resolved": "1.5 J/m²"}}}, "caution": "Some of these results are doubtful; see the notes after them.", "work_of_adhesion_J_per_m2": 3.9, "work_to_part_J_per_m2": 4.24, "work_to_part_before_sides_relax_J_per_m2": 4.94, "work_to_part_by_PET_MAD_J_per_m2": 3.92, "given_back_as_sides_relax_J_per_m2": {"film": 0.57, "ceramic": 0.13}, "contact_angle_degrees": 0, "metal_surface_energy_J_per_m2": 1.95, "ceramic_surface_energy_mean_of_both_faces_J_per_m2": 3.0, "first_layer_above_highest_ceramic_atom_angstrom": 2.32, "first_layer_to_nearest_ceramic_atom": {"Zr–Ta": {"least_angstrom": 3.05, "mean_angstrom": 3.11, "film_atoms": 12, "film_atoms_near_the_least": 12, "near_means_within_angstrom": 0.35}, "Zr–C": {"least_angstrom": 2.32, "mean_angstrom": 3.04, "film_atoms": 12, "film_atoms_near_the_least": 6, "near_means_within_angstrom": 0.35}}, "in_the_top_angstrom_of_a_cell_of_the_bare_face": "1 C and 2 Ta", "area_angstrom2": 104.6, "film_principal_strains": [0.0218, -0.0581], "angle_as_laid_between_film_shortest_in_plane_bond_and_face_shortest_repeat_degrees": 27.3, "k_mesh": [3, 3, 1], "crystals": ["Ta₂C is indexed in P-3m1, with a = 3.103 Å, c = 4.933 Å, as DFT relaxed it. It started from the Crystallography Open Database's entry 8101059, which PET-MAD relaxed first."], "structure_relaxed_by_PET_MAD": {"cell_angstrom": [[-7.757, 5.617, 0.0], [-3.103, -11.234, 0.0], [0.0, 0.0, 28.647]], "elements": ["Ta", "Ta", "Ta", "Ta", "Ta", "Ta", "C", "C", "C", "C", "C", "C", "Ta", "Ta", "Ta", "Ta", "Ta", "Ta", "Ta", "Ta", "Ta", "Ta", "Ta", "Ta", "C", "C", "C", "C", "C", "C", "Ta", "Ta", "Ta", "Ta", "Ta", "Ta", "Ta", "Ta", "Ta", "Ta", "Ta", "Ta", "C", "C", "C", "C", "C", "C", "Ta", "Ta", "Ta", "Ta", "Ta", "Ta", "Ta", "Ta", "Ta", "Ta", "Ta", "Ta", "C", "C", "C", "C", "C", "C", "Ta", "Ta", "Ta", "Ta", "Ta", "Ta", "Zr", "Zr", "Zr", "Zr", "Zr", "Zr", "Zr", "Zr", "Zr", "Zr", "Zr", "Zr", "Zr", "Zr", "Zr", "Zr", "Zr", "Zr", "Zr", "Zr", "Zr", "Zr", "Zr", "Zr", "Zr", "Zr", "Zr", "Zr", "Zr", "Zr", "Zr", "Zr", "Zr", "Zr", "Zr", "Zr", "Zr", "Zr", "Zr", "Zr", "Zr", "Zr", "Zr", "Zr", "Zr", "Zr", "Zr", "Zr"], "positions_angstrom": [[-6.205, -4.563, 5.564], [-3.102, -4.563, 5.564], [-4.654, 1.054, 5.564], [-7.757, 1.054, 5.564], [-1.551, 1.054, 5.564], [-9.308, -4.563, 5.564], [-7.757, -3.072, 5.5], [-4.654, -3.072, 5.5], [-6.205, 2.546, 5.5], [-1.551, -3.072, 5.5], [-6.205, -8.689, 5.5], [-3.103, -8.689, 5.5], [-6.206, -1.592, 5.847], [-3.103, -1.592, 5.847], [-7.757, -7.21, 5.847], [-7.757, 4.025, 5.847], [-4.654, -7.21, 5.847], [-9.308, -1.592, 5.847], [-7.757, -3.292, 7.819], [-4.654, -3.292, 7.819], [-6.206, 2.325, 7.819], [-1.552, -3.292, 7.819], [-6.206, -8.91, 7.819], [-3.103, -8.91, 7.819], [-6.206, -1.761, 7.987], [-3.103, -1.761, 7.987], [-7.757, -7.378, 7.987], [-7.757, 3.856, 7.987], [-4.654, -7.378, 7.987], [-9.308, -1.761, 7.987], [-7.757, -0.232, 8.174], [-4.654, -0.232, 8.174], [-9.308, -5.849, 8.174], [-1.551, -0.232, 8.174], [-6.206, -5.849, 8.174], [-3.103, -5.849, 8.174], [-6.202, -2.004, 10.177], [-3.108, -2.003, 10.174], [-7.753, -7.621, 10.176], [-7.762, 3.609, 10.178], [-4.661, -7.622, 10.178], [-9.311, -2.009, 10.175], [-7.756, -0.479, 10.373], [-4.653, -0.472, 10.385], [-9.307, -6.096, 10.377], [-1.553, -0.478, 10.379], [-6.206, -6.091, 10.384], [-3.104, -6.098, 10.381], [-7.758, -4.571, 10.527], [-4.655, -4.575, 10.522], [-6.208, 1.043, 10.525], [-1.552, -4.58, 10.526], [-3.102, 1.05, 10.529], [-3.102, -10.199, 10.525], [-7.756, -0.669, 12.541], [-4.646, -0.656, 12.57], [-9.291, -6.297, 12.546], [-1.587, -0.669, 12.555], [-6.21, -6.268, 12.575], [-3.119, -6.303, 12.559], [-7.754, -4.763, 12.744], [-4.65, -4.77, 12.73], [-6.205, 0.845, 12.736], [-1.547, -4.789, 12.731], [-3.103, 0.86, 12.746], [-3.097, -10.414, 12.721], [-6.194, -3.263, 12.849], [-3.09, -3.275, 12.832], [-4.654, 2.352, 12.847], [-7.752, 2.352, 12.867], [-4.634, -8.89, 12.858], [-9.309, -3.267, 12.862], [-9.336, -10.678, 15.067], [-12.4, -7.686, 15.345], [-12.429, -10.695, 15.052], [-10.896, -16.141, 15.116], [-9.173, -7.758, 15.382], [-15.295, -7.546, 15.364], [-15.409, -10.525, 15.066], [-13.926, -13.574, 15.374], [-10.826, -5.208, 14.996], [-10.691, -13.229, 15.376], [-17.005, -12.97, 15.436], [-13.904, -4.735, 15.108], [-8.268, -9.729, 17.897], [-10.965, -8.03, 17.988], [-11.178, -11.145, 17.914], [-11.719, -14.378, 17.901], [-11.34, -17.75, 17.967], [-13.622, -6.146, 17.892], [-13.858, -9.231, 17.86], [-14.064, -12.203, 17.828], [-14.008, -16.073, 18.041], [-16.571, -7.388, 18.017], [-16.736, -10.498, 17.851], [-16.401, -14.101, 18.039], [-9.223, -11.415, 20.578], [-11.809, -9.542, 20.578], [-11.938, -12.819, 20.578], [-12.067, -16.096, 20.578], [-9.094, -8.138, 20.578], [-14.394, -7.67, 20.578], [-14.524, -10.947, 20.578], [-14.653, -14.223, 20.578], [-11.68, -6.266, 20.578], [-9.352, -14.691, 20.578], [-17.239, -12.351, 20.578], [-14.265, -4.393, 20.578], [-8.275, -9.854, 23.148], [-10.861, -7.982, 23.148], [-10.99, -11.259, 23.148], [-11.119, -14.535, 23.148], [-11.248, -17.812, 23.148], [-13.446, -6.11, 23.148], [-13.576, -9.386, 23.148], [-13.705, -12.663, 23.148], [-13.834, -15.94, 23.148], [-16.161, -7.514, 23.148], [-16.291, -10.79, 23.148], [-16.42, -14.067, 23.148]]}, "structure_relaxed_by_DFT": {"cell_angstrom": [[-7.757, 5.617, 0.0], [-3.103, -11.234, 0.0], [0.0, 0.0, 28.647]], "elements": ["Ta", "Ta", "Ta", "Ta", "Ta", "Ta", "C", "C", "C", "C", "C", "C", "Ta", "Ta", "Ta", "Ta", "Ta", "Ta", "Ta", "Ta", "Ta", "Ta", "Ta", "Ta", "C", "C", "C", "C", "C", "C", "Ta", "Ta", "Ta", "Ta", "Ta", "Ta", "Ta", "Ta", "Ta", "Ta", "Ta", "Ta", "C", "C", "C", "C", "C", "C", "Ta", "Ta", "Ta", "Ta", "Ta", "Ta", "Ta", "Ta", "Ta", "Ta", "Ta", "Ta", "C", "C", "C", "C", "C", "C", "Ta", "Ta", "Ta", "Ta", "Ta", "Ta", "Zr", "Zr", "Zr", "Zr", "Zr", "Zr", "Zr", "Zr", "Zr", "Zr", "Zr", "Zr", "Zr", "Zr", "Zr", "Zr", "Zr", "Zr", "Zr", "Zr", "Zr", "Zr", "Zr", "Zr", "Zr", "Zr", "Zr", "Zr", "Zr", "Zr", "Zr", "Zr", "Zr", "Zr", "Zr", "Zr", "Zr", "Zr", "Zr", "Zr", "Zr", "Zr", "Zr", "Zr", "Zr", "Zr", "Zr", "Zr"], "positions_angstrom": [[-6.205, -4.563, 5.564], [-3.102, -4.563, 5.564], [-4.654, 1.054, 5.564], [-7.757, 1.054, 5.564], [-1.551, 1.054, 5.564], [-9.308, -4.563, 5.564], [-7.757, -3.072, 5.5], [-4.654, -3.072, 5.5], [-6.205, 2.546, 5.5], [-1.551, -3.072, 5.5], [-6.205, -8.689, 5.5], [-3.103, -8.689, 5.5], [-6.206, -1.592, 5.847], [-3.103, -1.592, 5.847], [-7.757, -7.21, 5.847], [-7.757, 4.025, 5.847], [-4.654, -7.21, 5.847], [-9.308, -1.592, 5.847], [-7.757, -3.292, 7.819], [-4.654, -3.292, 7.819], [-6.206, 2.325, 7.819], [-1.552, -3.292, 7.819], [-6.206, -8.91, 7.819], [-3.103, -8.91, 7.819], [-6.206, -1.761, 7.987], [-3.103, -1.761, 7.987], [-7.757, -7.378, 7.987], [-7.757, 3.856, 7.987], [-4.654, -7.378, 7.987], [-9.308, -1.761, 7.987], [-7.757, -0.232, 8.174], [-4.654, -0.232, 8.174], [-9.308, -5.849, 8.174], [-1.551, -0.232, 8.174], [-6.206, -5.849, 8.174], [-3.103, -5.849, 8.174], [-6.202, -2.001, 10.155], [-3.106, -2.0, 10.157], [-7.756, -7.616, 10.154], [-7.762, 3.614, 10.162], [-4.661, -7.62, 10.158], [-9.308, -2.005, 10.156], [-7.753, -0.47, 10.337], [-4.652, -0.466, 10.345], [-9.308, -6.083, 10.34], [-1.552, -0.469, 10.347], [-6.208, -6.083, 10.344], [-3.104, -6.091, 10.343], [-7.756, -4.549, 10.522], [-4.652, -4.561, 10.513], [-6.203, 1.06, 10.518], [-1.548, -4.565, 10.516], [-3.099, 1.064, 10.527], [-3.103, -10.178, 10.525], [-7.752, -0.662, 12.499], [-4.639, -0.648, 12.524], [-9.294, -6.281, 12.506], [-1.583, -0.659, 12.528], [-6.216, -6.261, 12.517], [-3.109, -6.3, 12.512], [-7.752, -4.748, 12.714], [-4.654, -4.767, 12.692], [-6.204, 0.85, 12.699], [-1.54, -4.788, 12.692], [-3.101, 0.878, 12.733], [-3.1, -10.399, 12.687], [-6.184, -3.222, 12.837], [-3.087, -3.267, 12.809], [-4.661, 2.38, 12.829], [-7.757, 2.376, 12.849], [-4.637, -8.851, 12.849], [-9.312, -3.235, 12.855], [-9.325, -10.764, 15.006], [-12.411, -7.765, 15.322], [-12.441, -10.742, 14.985], [-10.883, -16.192, 15.039], [-9.187, -7.8, 15.314], [-15.283, -7.658, 15.285], [-15.439, -10.65, 14.994], [-13.934, -13.654, 15.381], [-10.837, -5.267, 14.957], [-10.747, -13.291, 15.37], [-17.037, -13.075, 15.396], [-13.922, -4.816, 15.069], [-8.279, -9.768, 17.893], [-10.956, -8.044, 17.954], [-11.186, -11.115, 17.903], [-11.722, -14.349, 17.915], [-11.307, -17.817, 17.922], [-13.633, -6.188, 17.849], [-13.904, -9.267, 17.893], [-14.08, -12.15, 17.698], [-13.993, -16.141, 17.995], [-16.602, -7.387, 17.957], [-16.767, -10.449, 17.82], [-16.376, -14.156, 17.971], [-9.236, -11.439, 20.538], [-11.822, -9.567, 20.538], [-11.951, -12.843, 20.538], [-12.081, -16.12, 20.538], [-9.107, -8.162, 20.538], [-14.408, -7.694, 20.538], [-14.537, -10.971, 20.538], [-14.666, -14.248, 20.538], [-11.693, -6.29, 20.538], [-9.366, -14.716, 20.538], [-17.252, -12.375, 20.538], [-14.278, -4.418, 20.538], [-8.288, -9.879, 23.107], [-10.874, -8.006, 23.107], [-11.003, -11.283, 23.107], [-11.133, -14.56, 23.107], [-11.262, -17.836, 23.107], [-13.46, -6.134, 23.107], [-13.589, -9.41, 23.107], [-13.718, -12.687, 23.107], [-13.848, -15.964, 23.107], [-16.175, -7.538, 23.107], [-16.304, -10.815, 23.107], [-16.433, -14.092, 23.107]]}, "work_of_adhesion_is_capped": "The calculated work to part is larger than the metal's own work of cohesion, so the work of adhesion is the latter. The work to part is the interface's, and a margin of under about 0.1 J/m² doesn't settle which would break first.", "notes_on_the_results": {"warnings": ["The first layer's atoms have moved sideways against one another by 1.1 Å in rms, so that layer has turned or rearranged under the rest of the film, and the results are for that structure. In PET-MAD this placing takes 3.92 J/m² to part, against a median of 3.92 for all 16.", "Relaxed from where they part, the two sides would give 4.58 J/m². The work to part is less, since a side lies lower when it's relaxed as it was first made."]}, "run_times": ["search of a film's placings with PET-MAD (120 atoms): 140 s on 16 vCPUs (AMD EPYC).", "r²SCAN+rVV10 relaxation of a slab, 5 runs (48 to 120 atoms): 38 to 490 s each on 16 vCPUs (AMD EPYC, Intel Xeon)."]}